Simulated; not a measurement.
{"series": "Ions by the loss of NiPr2 from SiHₙ(NiPr2), in the gas", "what_changes": "the number of H ligands, n", "about": "These values are gathered from the members' own records, and the series may have further members that aren't given here. A pair of members is compared in the methods that have both. The methods disagree on it if two put it in opposite orders, each by more than any stated margin, and it's otherwise too close to tell if one is within that margin. Signs are counted likewise. A percentage is null where the mean size is within the margin. Agreement between methods doesn't show that they're right.", "quantities": [{"quantity": "the threshold at 0 K of dissociative attachment, with the electron on what is lost, in eV", "methods_and_checks": ["A threshold is the least energy that an electron has to bring for the parts at rest, with no barrier or resonance calculated, and a negative one means that the step gives out energy. Single points in PySCF, in a triple-zeta basis with diffuse functions (quadruple zeta for CCSD(T)), on ωB97X-D3(BJ) structures, with a shared spin–orbit shift and, unless the value is vertical, zero-point energy. A member may never have been made. Each ion has the lowest form that any start reached. Other isomers weren't searched for, and may lie lower. Thresholds of attachment aren't checked against measurements."], "members": [{"member": "e⁻ + Si(NiPr2) → Si + NiPr2⁻", "ωB97M-V": 3.14, "PBE0-D3(BJ)": 3.19, "r²SCAN-D4": 3.08, "B2GP-PLYP-D3(BJ)": 3.15, "CCSD(T)": 3.06}, {"member": "e⁻ + SiH(NiPr2) → SiH + NiPr2⁻", "ωB97M-V": 3.32, "PBE0-D3(BJ)": 3.26, "r²SCAN-D4": 3.14, "B2GP-PLYP-D3(BJ)": 3.29, "CCSD(T)": 3.24}, {"member": "e⁻ + SiH2(NiPr2) → SiH2 + NiPr2⁻", "ωB97M-V": 2.07, "PBE0-D3(BJ)": 2.38, "r²SCAN-D4": 2.37, "B2GP-PLYP-D3(BJ)": 2.26, "CCSD(T)": 2.09}, {"member": "e⁻ + SiH3(NiPr2) → SiH3 + NiPr2⁻", "ωB97M-V": 3.05, "PBE0-D3(BJ)": 2.91, "r²SCAN-D4": 2.71, "B2GP-PLYP-D3(BJ)": 2.99, "CCSD(T)": 2.94}], "agreement": {"margin": 0.05, "all methods": {"on_each_member's_sign": {"agree": 4, "disagree": 0}, "on_each_pair's_order": {"agree": 6, "disagree": 0}}, "PBE0-D3(BJ) against ωB97M-V": {"on_each_member's_sign": {"agree": 4, "disagree": 0}, "on_each_pair's_order": {"agree": 6, "disagree": 0}, "mean_difference": 0.04, "mean_absolute_difference_as_percent_of_the_mean_size": 4.8, "mean_absolute_difference_in_changes_between_members_as_percent_of_their_mean_size": 38.0}, "r²SCAN-D4 against ωB97M-V": {"on_each_member's_sign": {"agree": 4, "disagree": 0}, "on_each_pair's_order": {"agree": 6, "disagree": 0}, "mean_difference": -0.07, "mean_absolute_difference_as_percent_of_the_mean_size": 7.6, "mean_absolute_difference_in_changes_between_members_as_percent_of_their_mean_size": 53.1}, "B2GP-PLYP-D3(BJ) against ωB97M-V": {"on_each_member's_sign": {"agree": 4, "disagree": 0}, "on_each_pair's_order": {"agree": 6, "disagree": 0}, "mean_difference": 0.0275, "mean_absolute_difference_as_percent_of_the_mean_size": 2.5, "mean_absolute_difference_in_changes_between_members_as_percent_of_their_mean_size": 20.6}, "CCSD(T) against ωB97M-V": {"on_each_member's_sign": {"agree": 4, "disagree": 0}, "on_each_pair's_order": {"agree": 6, "disagree": 0}, "mean_difference": -0.0625, "mean_absolute_difference_as_percent_of_the_mean_size": 2.5, "mean_absolute_difference_in_changes_between_members_as_percent_of_their_mean_size": 10.2}}}, {"quantity": "the threshold at 0 K of dissociative ionisation, in eV", "methods_and_checks": ["A threshold is the least energy that an electron has to bring for the parts at rest, with no barrier or resonance calculated, and a negative one means that the step gives out energy. Single points in PySCF, in a triple-zeta basis with diffuse functions (quadruple zeta for CCSD(T)), on ωB97X-D3(BJ) structures, with a shared spin–orbit shift and, unless the value is vertical, zero-point energy. A member may never have been made. Each ion has the lowest form that any start reached. Other isomers weren't searched for, and may lie lower. The check that follows covers only the members that are marked as within it. On 16 measured thresholds of dissociative ionisation (of halomethanes, three hydrides and three carbonyls), ωB97M-V is off by a mean of 0.25 eV (2.1%), which passes the limit of 3% that was set beforehand, as do its trends."], "members": [{"member": "e⁻ + Si(NiPr2) → Si⁺ + NiPr2 + 2 e⁻", "ωB97M-V": 11.78, "PBE0-D3(BJ)": 12.01, "r²SCAN-D4": 12.02, "B2GP-PLYP-D3(BJ)": 11.89, "CCSD(T)": 12.0}, {"member": "e⁻ + SiH(NiPr2) → SiH⁺ + NiPr2 + 2 e⁻", "ωB97M-V": 11.78, "PBE0-D3(BJ)": 11.97, "r²SCAN-D4": 12.0, "B2GP-PLYP-D3(BJ)": 11.9, "CCSD(T)": 11.98}, {"member": "e⁻ + SiH2(NiPr2) → SiH2⁺ + NiPr2 + 2 e⁻", "ωB97M-V": 11.85, "PBE0-D3(BJ)": 11.95, "r²SCAN-D4": 11.89, "B2GP-PLYP-D3(BJ)": 11.9, "CCSD(T)": 12.01}, {"member": "e⁻ + SiH3(NiPr2) → SiH3⁺ + NiPr2 + 2 e⁻", "ωB97M-V": 11.76, "PBE0-D3(BJ)": 11.76, "r²SCAN-D4": 11.7, "B2GP-PLYP-D3(BJ)": 11.75, "CCSD(T)": 11.85}], "agreement": {"margin": 0.05, "all methods": {"on_each_member's_sign": {"agree": 4, "disagree": 0}, "on_each_pair's_order": {"agree": 1, "disagree": 2, "too_close_to_tell": 3}}, "PBE0-D3(BJ) against ωB97M-V": {"on_each_member's_sign": {"agree": 4, "disagree": 0}, "on_each_pair's_order": {"agree": 1, "disagree": 1, "too_close_to_tell": 4}, "mean_difference": 0.13, "mean_absolute_difference_as_percent_of_the_mean_size": 1.1, "mean_absolute_difference_in_changes_between_members_as_percent_of_their_mean_size": null}, "r²SCAN-D4 against ωB97M-V": {"on_each_member's_sign": {"agree": 4, "disagree": 0}, "on_each_pair's_order": {"agree": 1, "disagree": 2, "too_close_to_tell": 3}, "mean_difference": 0.11, "mean_absolute_difference_as_percent_of_the_mean_size": 1.2, "mean_absolute_difference_in_changes_between_members_as_percent_of_their_mean_size": null}, "B2GP-PLYP-D3(BJ) against ωB97M-V": {"on_each_member's_sign": {"agree": 4, "disagree": 0}, "on_each_pair's_order": {"agree": 1, "disagree": 0, "too_close_to_tell": 5}, "mean_difference": 0.0675, "mean_absolute_difference_as_percent_of_the_mean_size": 0.6, "mean_absolute_difference_in_changes_between_members_as_percent_of_their_mean_size": null}, "CCSD(T) against ωB97M-V": {"on_each_member's_sign": {"agree": 4, "disagree": 0}, "on_each_pair's_order": {"agree": 1, "disagree": 0, "too_close_to_tell": 5}, "mean_difference": 0.168, "mean_absolute_difference_as_percent_of_the_mean_size": 1.4, "mean_absolute_difference_in_changes_between_members_as_percent_of_their_mean_size": null}}}, {"quantity": "the threshold at 0 K of dissociative attachment, with the electron on what remains, in eV", "methods_and_checks": ["A threshold is the least energy that an electron has to bring for the parts at rest, with no barrier or resonance calculated, and a negative one means that the step gives out energy. Single points in PySCF, in a triple-zeta basis with diffuse functions (quadruple zeta for CCSD(T)), on ωB97X-D3(BJ) structures, with a shared spin–orbit shift and, unless the value is vertical, zero-point energy. A member may never have been made. Each ion has the lowest form that any start reached. Other isomers weren't searched for, and may lie lower. Thresholds of attachment aren't checked against measurements."], "members": [{"member": "e⁻ + Si(NiPr2) → Si⁻ + NiPr2", "ωB97M-V": 2.6, "PBE0-D3(BJ)": 2.38, "r²SCAN-D4": 2.21, "B2GP-PLYP-D3(BJ)": 2.63, "CCSD(T)": 2.48}, {"member": "e⁻ + SiH(NiPr2) → SiH⁻ + NiPr2", "ωB97M-V": 2.93, "PBE0-D3(BJ)": 2.55, "r²SCAN-D4": 2.33, "B2GP-PLYP-D3(BJ)": 2.89, "CCSD(T)": 2.81}, {"member": "e⁻ + SiH2(NiPr2) → SiH2⁻ + NiPr2", "ωB97M-V": 1.83, "PBE0-D3(BJ)": 1.77, "r²SCAN-D4": 1.64, "B2GP-PLYP-D3(BJ)": 1.97, "CCSD(T)": 1.84}, {"member": "e⁻ + SiH3(NiPr2) → SiH3⁻ + NiPr2", "ωB97M-V": 2.34, "PBE0-D3(BJ)": 2.23, "r²SCAN-D4": 2.09, "B2GP-PLYP-D3(BJ)": 2.49, "CCSD(T)": 2.38}], "agreement": {"margin": 0.05, "all methods": {"on_each_member's_sign": {"agree": 4, "disagree": 0}, "on_each_pair's_order": {"agree": 6, "disagree": 0}}, "PBE0-D3(BJ) against ωB97M-V": {"on_each_member's_sign": {"agree": 4, "disagree": 0}, "on_each_pair's_order": {"agree": 6, "disagree": 0}, "mean_difference": -0.193, "mean_absolute_difference_as_percent_of_the_mean_size": 7.9, "mean_absolute_difference_in_changes_between_members_as_percent_of_their_mean_size": 30.1}, "r²SCAN-D4 against ωB97M-V": {"on_each_member's_sign": {"agree": 4, "disagree": 0}, "on_each_pair's_order": {"agree": 6, "disagree": 0}, "mean_difference": -0.358, "mean_absolute_difference_as_percent_of_the_mean_size": 14.7, "mean_absolute_difference_in_changes_between_members_as_percent_of_their_mean_size": 38.5}, "B2GP-PLYP-D3(BJ) against ωB97M-V": {"on_each_member's_sign": {"agree": 4, "disagree": 0}, "on_each_pair's_order": {"agree": 6, "disagree": 0}, "mean_difference": 0.07, "mean_absolute_difference_as_percent_of_the_mean_size": 3.7, "mean_absolute_difference_in_changes_between_members_as_percent_of_their_mean_size": 19.1}, "CCSD(T) against ωB97M-V": {"on_each_member's_sign": {"agree": 4, "disagree": 0}, "on_each_pair's_order": {"agree": 6, "disagree": 0}, "mean_difference": -0.0475, "mean_absolute_difference_as_percent_of_the_mean_size": 3.0, "mean_absolute_difference_in_changes_between_members_as_percent_of_their_mean_size": 17.1}}}]}